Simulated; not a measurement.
{"guest": "H", "face": "tetragonal MoSi₂(110)", "about": "H in place of Si, from the face inwards. That bears on whether it gathers at the face of a growing film of MoSi2, or is buried in it. The face was cut from the crystal with a = 3.22, c = 7.87 Å, with Mo and Si outermost.", "method": "Plane-wave PAW DFT in VASP 6.6.1, with its usual datasets at 450 eV. rev-vdW-DF2 made the structures, from the proposals of the learned potential PET-MAD. RPBE, BEEF-vdW and r²SCAN+rVV10 are single points on those, with all lengths scaled to each one's own lattice. The face is an ideal one, in a small cell with no other defect, and energies are electronic unless they say otherwise. The slab is Mo18Si36, 11.4 Å thick with its lowest 18 atoms held, in a cell of 0.54 nm² by 24.9 Å. Its k-mesh is 3×3 for structures and 5×5 for energies, which are extrapolated from a Gaussian smearing of 0.2 eV, and have a dipole correction. The slab's runs have no spin, and each state was tested for a magnet from one start in rev-vdW-DF2. Against rev-vdW-DF2's, lengths are +0.5% in RPBE, +0.0% in BEEF-vdW, -0.5% in r²SCAN+rVV10. The guest is counted from ½ H2, in the gas, and the atom that it replaces from solid Si, which needn't be in equilibrium with this compound.", "search": "One Si atom was replaced in each of 3 of its planes. At each site, PET-MAD relaxed 32 starts up to 1.5 Å off the site, and DFT the lowest one or two that stayed within 2.4 Å of it and left the other atoms on theirs. Any structure in which whole planes of the film had slid was set aside, even if lower, since these values are for the unfaulted film. The guest may be lower between the atoms, on top of the face, or where a neighbour has filled the site, none of which is sought here, and nor is any barrier.", "known_errors": ["Our check against measurements, mostly quoted ones, had only lone atoms in pure metals, with no halogen and only two on a lattice site. It added the interstitials' zero-point energies. For the deepest H's energy against the enthalpy of solution in the bulk, in 14 cases (H), rev-vdW-DF2 was off by a mean 0.11 eV (24% of their mean size), and by 21% in the changes between them, which met our mark. The first figure is 42% in RPBE, 52% in BEEF-vdW and 23% in r²SCAN+rVV10. For the face's state against the deepest, beside the enthalpy of segregation, in 15 cases (C, S, Si and H), rev-vdW-DF2 was off by a mean 0.29 eV (23% of their mean size), and by 56% in the changes between them, which missed our mark. The first figure is 25% in RPBE, 25% in BEEF-vdW and 30% in r²SCAN+rVV10. Those on a lattice site were off by 0.70 eV (50%) and 0.75 eV (79%), against measurements that we had marked beforehand as weak.", "In random samples, the differences between a case's states and tops moved by a mean 0.01 eV (1% of their mean size) and at most 0.10 eV, in 174 cases, with two more k-points each way in rev-vdW-DF2. Lone atoms' formation energies then moved by a mean 0.01 eV (1% of their mean size) and at most 0.14 eV, in 171 cases. The Bader charges' grid wasn't tested.", "Our DFT code, a second code with its own datasets, differed on the energies between states and tops by a mean 0.02 eV (1% of their mean size) and at most 0.14 eV, in 122 cases, and in r²SCAN+rVV10 by a mean 0.02 eV (1% of their mean size) and at most 0.15 eV, in 122 cases. It didn't repeat the formation energies.", "On lattice sites, a larger slab moved those differences in rev-vdW-DF2 by a mean 0.11 eV (13% of their mean size) and at most 0.53 eV, in 18 cases, and the formation energies by a mean 0.09 eV (5% of their mean size) and at most 0.59 eV, in 20 cases.", "Between the atoms, a larger slab moved those differences in rev-vdW-DF2 by a mean 0.08 eV (4% of their mean size) and at most 0.37 eV, in 9 cases, and the formation energies by a mean 0.05 eV (4% of their mean size) and at most 0.20 eV, in 9 cases.", "With three times the starts, on the same potential, 1 of 119 states and 1 of 15 tops were new or over 0.05 eV lower."], "sites": [{"site_under_the_outermost_atoms_Å": 0.0, "the_guest_lies": "at the side of the vacancy, whose own cost these energies include", "formation_energy_eV": {"rev-vdW-DF2": 0.96, "RPBE": 0.98, "BEEF-vdW": 0.96, "r²SCAN+rVV10": 0.91, "range": "0.07 eV, 7% of their mean size", "signs": "agree"}, "energy_over_that_at_4.5_Å_eV": {"rev-vdW-DF2": -1.31, "RPBE": -1.31, "BEEF-vdW": -1.54, "r²SCAN+rVV10": -1.46, "range": "0.23 eV, 16% of their mean size", "signs": "agree"}, "in_rev-vdW-DF2": {"move_off_the_site_Å": 2.32, "height_over_the_clean_face's_outermost_atoms_Å": 1.19, "nearest_neighbours_Å": {"Si": [1.76], "Mo": [1.88]}, "bader_charge_e": -0.5, "largest_move_of_a_film_atom_Å": 0.11, "it_and_its_neighbours_Å": "H 0.00 0.00 1.19; Si 1.20 -0.24 -0.08; Mo -1.39 -0.19 -0.06"}}, {"site_under_the_outermost_atoms_Å": 2.3, "the_guest_lies": "at the side of the vacancy, whose own cost these energies include", "formation_energy_eV": {"rev-vdW-DF2": 2.61, "RPBE": 2.64, "BEEF-vdW": 2.83, "r²SCAN+rVV10": 2.79, "range": "0.22 eV, 8% of their mean size", "signs": "agree"}, "energy_over_that_at_4.5_Å_eV": {"rev-vdW-DF2": 0.34, "RPBE": 0.35, "BEEF-vdW": 0.34, "r²SCAN+rVV10": 0.42, "range": "0.08 eV, 22% of their mean size", "signs": "agree"}, "in_rev-vdW-DF2": {"move_off_the_site_Å": 0.85, "height_over_the_clean_face's_outermost_atoms_Å": -1.43, "nearest_neighbours_Å": {"Mo": [1.72], "Si": [1.88]}, "bader_charge_e": -0.28, "largest_move_of_a_film_atom_Å": 0.27, "it_and_its_neighbours_Å": "H 0.00 0.00 -1.43; Mo 0.54 -0.93 -0.09; Si -0.74 1.28 -0.26"}}, {"site_under_the_outermost_atoms_Å": 4.5, "the_guest_lies": "at the side of the vacancy, whose own cost these energies include", "formation_energy_eV": {"rev-vdW-DF2": 2.27, "RPBE": 2.29, "BEEF-vdW": 2.49, "r²SCAN+rVV10": 2.37, "range": "0.22 eV, 9% of their mean size", "signs": "agree"}, "in_rev-vdW-DF2": {"move_off_the_site_Å": 0.9, "height_over_the_clean_face's_outermost_atoms_Å": -4.6, "nearest_neighbours_Å": {"Mo": [1.77], "Si": [2.21]}, "bader_charge_e": -0.27, "largest_move_of_a_film_atom_Å": 0.16, "it_and_its_neighbours_Å": "H 0.00 0.00 -4.60; Mo -0.89 1.54 -4.57; Si -0.21 0.36 -6.77"}}], "run_times": ["rev-vdW-DF2 single points on a crystal at several volumes in VASP, 2 runs (2 to 3 atoms): 395 to 444 s each on 16 vCPUs (AMD EPYC).", "RPBE single points on a crystal at several volumes in VASP, 2 runs (2 to 3 atoms): 23 to 72 s each on 16 vCPUs (AMD EPYC).", "BEEF-vdW single points on a crystal at several volumes in VASP, 2 runs (2 to 3 atoms): 395 to 454 s each on 16 vCPUs (AMD EPYC).", "r²SCAN+rVV10 single points on a crystal at several volumes in VASP, 2 runs (2 to 3 atoms): 367 to 568 s each on 16 vCPUs (AMD EPYC).", "a search with the learned potential PET-MAD, 4 runs (54 atoms): 50 to 61 s each on 16 vCPUs (AMD EPYC).", "rev-vdW-DF2 relaxation of a slab in VASP, with the learned potential PET-MAD choosing the steps, 8 runs (54 atoms): 353 to 1,121 s each on 16 vCPUs (AMD EPYC, Intel Xeon).", "rev-vdW-DF2 single point on a slab in VASP, with Bader's charges by critic2, 5 runs (54 atoms): 416 to 698 s each on 16 vCPUs (AMD EPYC).", "RPBE, BEEF-vdW and r²SCAN+rVV10 single points on a slab in VASP, 4 runs (54 atoms): 2,069 to 3,056 s each on 16 vCPUs (AMD EPYC, Intel Xeon).", "rev-vdW-DF2 test for spin in VASP, 4 runs (54 atoms): 1,019 to 5,185 s each on 16 vCPUs (AMD EPYC, Intel Xeon).", "rev-vdW-DF2 relaxation of a molecule, and its single points in four functionals, in VASP (2 atoms): 132 s on 16 vCPUs (AMD EPYC)."]}